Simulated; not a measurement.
{"formula": "Hf2Ti4Ga3C3", "space_group": "C2/c", "property": "Bader charges", "method": {"name": "r²SCAN, with Bader's analysis of the density", "program": "our DFT code", "known_error": "In our tests on over 100 crystals, our DFT code's and VASP's mean charges of an element differed by 0.01 e in the median, and by about 0.3 e at most, in perchlorates, where our DFT code's match a calculation with all the electrons."}, "notes": ["A Bader charge is not an oxidation state: in a salt it's usually smaller, and in an alloy it also counts how the atoms share the space.", "Our own script averages the atoms' charges, and gives any maximum of the density on a bond between two like atoms of a non-metal or metalloid to those atoms.", "Electrons between the atoms, as in an electride, count as an atom's unless the density has a maximum there.", "The values leave out spin–orbit coupling."], "structure": {"cell": {"a": 9.4, "b": 5.428, "c": 13.777, "beta": 103.09}, "sites": [["Hf", "8f", 0.0494, 0.0823, 0.9001], ["Ti", "8f", 0.1104, 0.4145, 0.0818], ["Ti", "8f", 0.2241, 0.4177, 0.4182], ["Ga", "4e", 0, 0.499, 0.25], ["Ga", "8f", 0.2087, 0.1251, 0.2501], ["C", "4c", 0.25, 0.25, 0], ["C", "8f", 0.0838, 0.2514, 0.5]], "relaxed_in": "r²SCAN", "starting_structure": "a calculated one from the Open Quantum Materials Database"}, "values": {"mean_charges_e": {"Hf": 1.7, "Ti": 1.5, "Ga": -1.01, "C": -2.13}, "mean_basin_volumes_Å3": {"Hf": 14.1, "Ti": 9.5, "Ga": 21.8, "C": 13.2}}, "ground_state": {"method": "r²SCAN", "program": "our DFT code", "energy_above_hull_meV_per_atom": 0, "magnetic_order": "none"}, "run_times": {"this_property": ["Our DFT code, r²SCAN single point with Bader charges (24 atoms, 300 k-points): 37 s on 16 vCPUs (AMD EPYC)."]}}